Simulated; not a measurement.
{"formula": "SrFe2P2", "space_group": "I4/mmm", "property": "Bader charges", "method": {"name": "r²SCAN, with Bader's analysis of the density", "program": "our DFT code", "known_error": "In our tests on over 100 crystals, our DFT code's and VASP's mean charges of an element differed by 0.01 e in the median, and by about 0.3 e at most, in perchlorates, where our DFT code's match a calculation with all the electrons."}, "notes": ["A Bader charge is not an oxidation state: in a salt it's usually smaller, and in an alloy it also counts how the atoms share the space.", "Our own script averages the atoms' charges, and gives any maximum of the density on a bond between two like atoms of a non-metal or metalloid to those atoms.", "Electrons between the atoms, as in an electride, count as an atom's unless the density has a maximum there.", "The remaining notes are on the crystal's structure and ground state.", "In square sheets of Fe in tetrahedra, r²SCAN gives moments that are too large, and often a gap. Real crystals with such sheets are mostly metals, with smaller moments or, as in FeSe and LiFeAs, no magnetic order.", "r²SCAN can give a metal moments that are too large, or that the real one lacks, and can choose the wrong order."], "caution": "The crystal's structure or ground state is in some doubt; see the notes after the results.", "structure": {"cell": {"a": 3.846, "c": 11.981}, "sites": [["Sr", "2a", 0, 0, 0], ["Fe", "4d", 0, 0.5, 0.25], ["P", "4e", 0, 0, 0.3536]], "relaxed_in": "r²SCAN", "starting_structure": "a calculated one from the Materials Project"}, "values": {"mean_charges_e": {"Sr": 1.44, "Fe": 0.49, "P": -1.21}, "mean_basin_volumes_Å3": {"Sr": 18.5, "Fe": 11.9, "P": 23.1}}, "ground_state": {"method": "r²SCAN", "program": "our DFT code", "energy_above_hull_meV_per_atom": 0, "magnetic_order": "antiferromagnetic"}, "notes_on_the_results": {"notes": ["The remaining notes are on the crystal's structure and ground state.", "In its magnetic order, a distortion strains the crystal by up to 1.6%, which is averaged out in the structure that is given."]}, "run_times": {"this_property": ["Our DFT code, r²SCAN single point with Bader charges (10 atoms, 800 k-points, spin-polarised): 22 s on 16 vCPUs (AMD EPYC)."]}}